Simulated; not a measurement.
{"formula": "YCu4Al8", "space_group": "I4/mmm", "property": "optical response and colour of a metal", "method": {"name": "r²SCAN", "program": "dft", "known_error": "In our tests on 21 metals, its reflectance near 633 nm missed the measured one by 4 percentage points in the median, but by 19 to 28 in copper, TiN and AuAl₂, and in an earlier test by 38 in VN."}, "notes": ["The spectrum is that of independent particles, without local fields or spin–orbit coupling. The free electrons' damping isn't calculated, but taken as 0.1 eV. The transitions between bands are smeared by 0.1 eV, and their lifetimes, which would smooth peaks and dips, are left out.", "A reflectance is a flat surface's at normal incidence, and the colour is that of its mirror reflection in daylight. They and ε are means over polarisations. The film is free-standing and has that mean ε, and the sunlight is AM1.5G. The sphere is far smaller than the wavelength, and a value for a range is a mean over photon energy. The dip is the lowest clear local minimum from 390 to 750 nm, and its place is only rough.", "r²SCAN puts the filled d bands of Cu too high, so any transitions from them begin too low, in a true metal by some tenths of an eV.", "The lowest plasmon is taken as the first energy at which ε₁ rises through zero with an ε₂ under 2, or under 5 if that zero is sharp. The strongest peak of energy loss can lie far higher. Over 8 eV ε₁ often grazes zero, so the plasmon can be many eV wide, and another zero could have counted. Its energy hasn't been tested against measurement."], "values": {"unscreened_plasma_energy_of_free_electrons_eV": 4.46, "polarisation_of_plasmon_and_onset": "none, as they are those of the mean ε", "lowest_plasmon_eV": 16.19, "interband_onset_eV": null, "reflectance_percent": {"450 nm": 67, "550 nm": 65, "633 nm": 63, "650 nm": 63}, "permittivity_at_633_nm": {"ε1": -2.8, "ε2": 34}, "dip_in_reflectance": {"wavelength_nm": 660, "reflectance_percent": 63}, "interband_ε2": {"0.5 eV": 78, "0.75 eV": 76, "1 eV": 51, "1.25 eV": 49, "1.5 eV": 39, "2 eV": 34, "3 eV": 22, "5 eV": 6.5}, "plasmonic_quality_−ε1/ε2_at_633_nm": 0.08, "colour_CIELAB": {"L*": 84, "a*": 0, "b*": -2, "C*": 2}, "sunlight_absorbed_by_an_opaque_piece_percent": 33, "daylight_through_a_10_nm_film_percent": 12, "width_of_hyperbolic_range_eV": 0.0, "absorption_of_a_small_sphere_in_water_um2_per_um3": {"400 to 700 nm": 8.8, "700 to 1350 nm": 3.4}, "mean_interband_ε2_from_800_to_2500_nm": 58}, "structure": {"cell": {"a": 8.735, "c": 5.098}, "sites": [["Y", "2a", 0, 0, 0], ["Cu", "8f", 0.25, 0.25, 0.25], ["Al", "8i", 0.3481, 0, 0], ["Al", "8j", 0.2802, 0.5, 0]], "relaxed_in": "r²SCAN", "starting_structure": "a calculated one from the Materials Project"}, "ground_state": {"method": "r²SCAN", "program": "dft", "energy_above_hull_meV_per_atom": 0, "magnetic_order": "none"}, "notes_on_the_results": {"notes": ["The free electrons' plasma energy is 4.46 eV (4.4 across c and 4.6 along c). With the transitions between bands, the lowest plasmon lies at 16.19 eV, where the mean ε₁ rises through zero and ε₂, with the free electrons' part, is 0.37.", "The mean ε₂ of the transitions between bands is already over 1 at 0.3 eV, the lowest energy that is looked at, so no onset is given. A clear window, in which it stays under 1 just above the plasmon, is looked for only where the plasmon lies under 5 eV.", "At 633 nm, depending on the polarisation, it reflects 62% across c and 66% along c, a contrast of 5 points by the unrounded values.", "The absorption of a small sphere of it in water has no strong, clear peak between 0.5 and 5 eV, but rises to 69 μm² per μm³ by 5 eV. The sphere's plasmon needs ε₁ near −3.5 and a small ε₂.", "From 0.55 eV to 0.66 eV, ε₁ is negative for one polarisation and positive for another. But to count as hyperbolic it has to be larger in size than ε₂ in both, and no such range is 0.05 eV wide. Within that stretch it comes nearest at 0.60 eV, where ε is −15 + 84i across c and 6.2 + 98i along c."]}, "run_times": {"this_property": ["r²SCAN single point with independent-particle optics (13 atoms, 320 k-points, 65 empty bands): 21 min on 4 vCPUs (AMD EPYC)."]}}